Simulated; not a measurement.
{"formula": "EuPdGa3", "space_group": "Cmcm", "property": "surface energy and work function", "of": {"face": "(0 0 1)", "terminations": ["EuPdGa, with 2 Ga at 1.47 Å beneath it as cut", "2 Ga, with EuPdGa at 1.47 Å beneath it as cut"]}, "method": {"name": "r²SCAN on a slab", "program": "dft", "known_error": "In our r²SCAN tests on four faces of Fe and Ni, work functions were 0.25 to 1.0 eV too low, and Fe's mean surface energy matched measurement; other magnets' are untested."}, "notes": ["The slab was started in the crystal's magnetic order, and no other was tried at the face.", "The surface stress is rough: in our test on one face of a metal, it went from 0.8 to 1.9 N/m with the mesh and the thickness.", "The moments are sizes, for each element's outermost atoms, however deep those lie. Each is within a sphere whose radius is about 0.4 of its atom's shortest bond, so a change in that bond at the face changes the value by that alone.", "The cut breaks 18.2 Eu–Ga (3.13 to 3.42 Å), 12.1 Ga–Ga (2.63 to 2.94 Å), 6.1 Eu–Pd (3.26 Å) and 6.1 Pd–Ga (2.54 Å) bonds per nm², for the two new faces together.", "The slab's two sides differ, so its energy and stress are their means, and any pair of numbers is in the order of the terminations.", "The slab is bare and stoichiometric. A learned potential (PET-OMat) chose its cut and starting positions, from which r²SCAN relaxed it, with its middle held. A reconstruction may have been missed, and no other thickness was tried.", "The remaining notes are on the crystal's structure and ground state.", "r²SCAN puts Eu's filled 4f levels too high, which narrows the gap of a compound of divalent Eu or closes it, and its volume can be 5% too small.", "r²SCAN can choose the wrong magnetic order in a metal."], "caution": "The crystal's structure or ground state is in some doubt; see the notes after the results.", "structure": {"cell": {"a": 6.381, "b": 10.347, "c": 5.882}, "sites": [["Eu", "4c", 0, 0.2331, 0.25], ["Pd", "4c", 0, 0.9026, 0.25], ["Ga", "4c", 0, 0.663, 0.25], ["Ga", "8e", 0.2833, 0, 0]], "relaxed_in": "r²SCAN", "starting_structure": "a calculated one from the Materials Project", "slab": {"atoms": 20, "thickness_A": 11.8, "surface_cell": {"a": 6.08, "b": 6.08, "gamma": 116.7}}}, "values": {"mean_surface_energy_J_per_m2": 1.19, "work_function_eV": [3.37, 4.19], "mean_tensile_surface_stress_averaged_over_directions_N_per_m": 0.4, "outer_atoms_move_out_from_slab_middle_A": [{"Eu": -0.04, "Pd": -0.2, "Ga": 0.08}, {"Ga": -0.16}], "moment_within_spheres_of_topmost_atoms_μB": [{"Eu": 6.85}, {"Eu": 6.8}], "their_moment_within_spheres_in_the_crystal_μB": [{"Eu": 6.76}, {"Eu": 6.76}]}, "ground_state": {"method": "r²SCAN", "program": "dft", "energy_above_hull_meV_per_atom": 0, "magnetic_order": "antiferromagnetic"}, "notes_on_the_results": {"notes": ["Another cut of this face gives 1.17 J/m².", "Another cut of this face gives 1.18 J/m².", "The remaining notes are on the crystal's structure and ground state.", "Learned potentials relaxed some other structures of this formula and put them higher, and DFT didn't calculate them, so one may still be lower."]}, "run_times": {"this_property": ["The learned potential PET-OMat, first guess at the structure, which DFT may not use (10 atoms): 15 s on 4 vCPUs (AMD EPYC).", "The learned potential PET-OMat, screening and relaxations of candidate slabs, 3 runs (at most 96 atoms): from 49 s (1 face) to 4.2 min (13 faces) on 16 vCPUs (AMD EPYC), summing to 5.8 min.", "r²SCAN relaxation in a fixed cell, 5 runs (spin-polarised, cell with vacuum): from 33 s (20 atoms, 36 k-points, 4 steps) to 8.1 min (40 atoms, 24 k-points, 5 steps) on 16 vCPUs, summing to 20 min.", "r²SCAN single point, 9 runs (spin-polarised): from 36 s (20 atoms, 81 k-points, cell with vacuum) to 9.2 min (50 atoms, 42 k-points, cell with vacuum) on 16 vCPUs, summing to 31 min.", "Together these used 15 vCPU-hours.", "These runs were for 5 cuts of its faces together."]}}